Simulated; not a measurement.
{"formula": "Bi2Mg4O9", "space_group": "P-3c1", "property": "surface energy and band edges", "of": {"face": "(0 0 0 1)", "termination": "Mg, with 3 O at 0.95 Å beneath it as cut"}, "method": {"name": "r²SCAN on a slab, with HSE06 for the band edges that are marked so", "program": "dft", "known_error": "In our tests on ten faces, ionisation energies were on average 0.4 eV off in HSE06 and 0.8 in r²SCAN, and up to 1.1 and 1.7 too low (MgO), and seven faces' affinities 0.3 and 0.4 eV off on average, and up to 0.9 and 1.2; the surface energy is untested."}, "notes": ["The cut breaks 24.8 Mg–O (2.13 Å) bonds per nm², for the two new faces together.", "The slab is bare and stoichiometric. A learned potential (PET-OMat) chose its cut and starting positions, from which r²SCAN relaxed it, with its middle held. A reconstruction may have been missed.", "The remaining notes are on the crystal's structure and ground state.", "The gap in r²SCAN is typically 20 to 30% too narrow, by our tests."], "values": {"surface_energy_J_per_m2": 1.27, "ionisation_energy_eV": 6.09, "electron_affinity_eV": 4.24, "ionisation_energy_hse06_eV": 6.84, "electron_affinity_hse06_eV": 3.99, "gap_at_face_eV": 1.85, "tensile_surface_stress_averaged_over_directions_N_per_m": -2.3, "outer_atoms_move_out_from_slab_middle_A": {"Mg": -0.58}}, "structure": {"cell": {"a": 5.287, "c": 14.23}, "sites": [["Bi", "4c", 0, 0, 0.1406], ["Mg", "4d", "1/3", "2/3", 0.0166], ["Mg", "4d", "1/3", "2/3", 0.3124], ["O", "6f", 0.2966, 0, 0.25], ["O", "12g", 0.0298, 0.3704, 0.9163]], "relaxed_in": "r²SCAN", "starting_structure": "a calculated one from the Alexandria database", "slab": {"atoms": 60, "thickness_A": 28.5, "surface_cell": {"a": 5.29, "b": 5.29, "gamma": 120.0}}}, "ground_state": {"method": "r²SCAN", "program": "dft", "energy_above_hull_meV_per_atom": 0, "magnetic_order": "none"}, "notes_on_the_results": {"notes": ["The values leave out spin–orbit coupling, which takes the crystal's gap from 1.85 to 1.89 eV, and can move both band edges."]}, "run_times": {"this_property": ["The learned potential PET-OMat, first guess at the structure, which DFT may not use (30 atoms): 11 s on 4 vCPUs (AMD EPYC).", "The learned potential PET-OMat, screening and relaxations of candidate slabs, 4 runs: from 90 s (at most 128 atoms, 1 face) to 7.8 min (at most 128 atoms, 11 faces) on 16 vCPUs, summing to 16 min.", "r²SCAN relaxation in a fixed cell (30 atoms, 16 k-points, cell with vacuum, 5 steps): 32 s on 4 vCPUs (Intel Xeon Platinum 8175M).", "r²SCAN relaxation in a fixed cell, 5 runs (cell with vacuum): from 12 s (60 atoms, 16 k-points, 4 steps) to 4.4 min (150 atoms, 21 k-points, 5 steps) on 16 vCPUs (Intel Xeon), summing to 11 min.", "r²SCAN relaxation in a fixed cell (90 atoms, 8 k-points, cell with vacuum, 5 steps): 5 s on one H100 GPU.", "r²SCAN single point, 5 runs: from 12 s (30 atoms, 9 k-points, cell with vacuum) to 72 s (90 atoms, 8 k-points, cell with vacuum) on 4 vCPUs, summing to 2.3 min.", "r²SCAN single point, 7 runs: from 11 s (60 atoms, 16 k-points, cell with vacuum) to 6.4 min (150 atoms, 44 k-points, cell with vacuum) on 16 vCPUs (Intel Xeon), summing to 16 min.", "r²SCAN single point with band energies, 3 runs (cell with vacuum): from 19 s (60 atoms, 16 k-points, bands at 14 k-points) to 8.2 min (150 atoms, 44 k-points, bands at 22 k-points) on 16 vCPUs (Intel Xeon), summing to 11 min.", "r²SCAN single point with band energies (30 atoms, 36 k-points, bands at 1 k-point): 10 s on 4 vCPUs (Intel Xeon).", "HSE06 single point with band energies (30 atoms, 36 k-points, bands at 1 k-point): 44 s on 16 vCPUs (AMD EPYC).", "HSE06 single point, 3 runs (cell with vacuum): from 22 s (30 atoms, 9 k-points) to 15 min (90 atoms, 8 k-points) on 16 vCPUs (Intel Xeon), summing to 17 min.", "Together these used 19 vCPU-hours and 5 s of an H100.", "These runs were for 3 cuts of its faces together."]}}